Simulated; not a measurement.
{"formula": "Cs2NpPu2Se6", "space_group": "C2/m", "property": "magnetic ground state among collinear orders", "method": {"name": "r²SCAN+rVV10", "program": "dft", "known_error": "On compounds of Ce, Yb and the actinides in our tests, it told rightly whether a magnet has a net moment or is an antiferromagnet in 29 of 41, and gave moments to 30 of 43 that have no magnetic order."}, "notes": ["The moments are spins alone, and a site's is that within a sphere whose radius is about 0.4 of its atom's shortest bond.", "A label such as Se1 counts that element's sites, in the structure's order.", "A partly filled 5f shell has several states in r²SCAN, and a calculation can end in one that is up to 0.1 eV per atom above the lowest, with another gap and another ranking of the magnetic orders.", "The moments on neptunium and plutonium are the spins alone, without the orbital moment, which opposes the spin and is usually as large or larger. The real moments on neptunium and plutonium, and their order, may be quite different, or they may vanish. With five 5f electrons plutonium's real moment is about 1 μB at most, and with six it is zero, so a larger spin here doesn't mean a larger real moment.", "r²SCAN puts the filled 5f levels of neptunium and plutonium too high and the empty ones too low, so the real gap may be much wider than r²SCAN's."], "caution": "Some of these results are doubtful; see the notes after them.", "structure": {"cell": {"a": 7.389, "b": 12.668, "c": 8.783, "beta": 106.47}, "sites": [["Cs", "4g", 0, 0.1691, 0], ["Np", "2c", 0, 0, 0.5], ["Pu", "4h", 0, 0.3334, 0.5], ["Se", "4i", 0.262, 0, 0.3173], ["Se", "8j", 0.2253, 0.1629, 0.6838]], "relaxed_in": "r²SCAN+rVV10", "starting_structure": "a calculated one from the Alexandria database"}, "values": {"magnetic_order": "ferromagnetic", "kind_of_order_is_decided_in_this_method": false, "net_moment_μB_per_formula_unit": 13.0, "magnetisation_T": 0.38, "site_moments_μB": {"Np": 3.17, "Pu": 4.79, "Se1": -0.09, "Se2": -0.09}, "list_of_orders": [{"order": "spins opposed in none of the Pu–Pu pairs at 4.22 Å, none of the Np–Pu pairs at 4.22 Å, none at 4.25 Å, none of the Pu–Pu pairs at 4.26 Å and all of the Np–Pu pairs at 8.77 Å", "energy_meV_per_magnetic_atom": -35}, {"order": "spins opposed in none of the Pu–Pu pairs at 4.22 Å, all of the Np–Pu pairs at 4.22 Å, all at 4.25 Å, none of the Pu–Pu pairs at 4.26 Å and none of the Np–Pu pairs at 8.77 Å", "energy_meV_per_magnetic_atom": -2.7}, {"order": "parallel spins", "energy_meV_per_magnetic_atom": 0}, {"order": "spins opposed in all of the Pu–Pu pairs at 4.22 Å, none of the Np–Pu pairs at 4.22 Å, half at 4.25 Å, half of the Pu–Pu pairs at 4.26 Å and half of the Np–Pu pairs at 8.77 Å", "energy_meV_per_magnetic_atom": 17.0}, {"order": "Np opposed to Pu (spins opposed in none of the Pu–Pu pairs at 4.22 Å, all of the Np–Pu pairs at 4.22 Å, all at 4.25 Å, none of the Pu–Pu pairs at 4.26 Å and all of the Np–Pu pairs at 8.77 Å)", "energy_meV_per_magnetic_atom": 103}]}, "ground_state": {"method": "r²SCAN+rVV10", "program": "dft", "energy_above_hull_meV_per_atom": 1}, "notes_on_the_results": {"notes": ["By their coarse meshes of k-points, the list's energies can be several meV off.", "The magnetic order is undecided, since the states that were compared may fill their orbitals differently. The values are for the one that ends lowest.", "This is the lowest state found from 12 collinear starts. The list's distances and energies, per Np or Pu atom, are from rougher runs with fewer k-points, on the structure relaxed from parallel spins. With the two compared states relaxed and with the full k-points, the best other state (spins opposed in none of the Pu–Pu pairs at 4.22 Å, all of Np–Pu at 4.22 Å, all at 4.25 Å, none of Pu–Pu at 4.26 Å and none of Np–Pu at 8.77 Å) lies 104 meV per Np or Pu atom higher. The list leaves out further states, from +18.1 up.", "The rougher runs and the final ones disagree by far more than their k-points explain, so they probably reached different fillings of the orbitals. So the differences from parallel spins in the list aren't couplings of the spins, and the order is in doubt.", "Its bands and formation energy have no values with spin–orbit coupling, since the further runs for that didn't find the crystal's gap again, even without the coupling.", "The sizes of their spin moments in μB with the coupling, and in brackets without it, are: Np 3.02 (3.17), Pu 4.61 (4.79), net 12.59 (13.00) per formula unit."]}}